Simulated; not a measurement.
{"formula": "HfCo4Ag", "space_group": "F-43m", "property": "magnetic moments under pressure", "method": {"name": "r²SCAN, from cells of slightly less and more volume with the shape and atoms relaxed, at 0 K", "program": "dft", "known_error": "In our tests of r²SCAN on three strongly magnetic metals, the net moment's fall with pressure was within 12% of the measured one in two of them, but three times too small in YFe₂, and in 29 crystals whose d ln m/d ln V was 1 or more, another meta-GGA found no magnetic order in half, and typically differed by a factor of two in the rest."}, "notes": ["The values leave out spin–orbit coupling.", "The remaining notes are on the crystal's structure and ground state.", "r²SCAN puts the magnetic metals Cr, Fe and Co too low in energy beside many of their compounds, so one that has been made can seem unstable, most of all where that element is among its competing phases.", "r²SCAN can give a metal moments that are too large, or that the real one lacks, and can choose the wrong order."], "caution": "Some of these results are doubtful; see the notes after them.", "structure": {"cell": {"a": 6.829}, "sites": [["Hf", "4a", 0, 0, 0], ["Co", "16e", 0.6257, 0.6257, 0.6257], ["Ag", "4c", 0.25, 0.25, 0.25]], "relaxed_in": "r²SCAN", "starting_structure": "a calculated one from the Alexandria database"}, "values": {"log_moment_slope_with_log_volume": 0.92, "hydrostatic_bulk_modulus_GPa": 175}, "ground_state": {"method": "r²SCAN", "program": "dft", "energy_above_hull_meV_per_atom": 90, "magnetic_order": "ferromagnetic"}, "notes_on_the_results": {"notes": ["With 2% less and more volume (steps of 0.02 in ln V), and the shape and atoms relaxed, in the same magnetic order, the pressure changes by +3.66 and −3.34 GPa, which is a bulk modulus of 175 GPa.", "The integral of the spin density's size, which is 1.39 μB per atom, changes by −1.89% when squeezed and by +1.80% when stretched, so d ln m/d ln V is 0.92. The net moment changes by −0.099 and +0.098 μB per formula unit.", "Its elastic constants didn't settle whether the structure is mechanically stable, and these results are for it with its symmetry kept."]}, "run_times": {"this_property": ["r²SCAN relaxation in a fixed cell, 3 runs (6 atoms, 10×10×10 k-mesh, spin-polarised, 3 steps): 22 to 38 s each on 16 vCPUs (Intel Xeon), summing to 89 s."]}}